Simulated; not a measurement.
{"formula": "Ca2CuZn2P3", "space_group": "P6_3/mmc", "property": "point defect", "of": {"defect": "Cu vacancy"}, "method": {"name": "DD-RSH-CAM supercell at one k-point, with the atoms held where r²SCAN left them after a search in PBEsol, and corrected for its size", "program": "VASP 6.6.1, with our DFT code for the band gap and the permittivities, our DFT code for the step to the valence-band top, and pydefect 0.10.1 for the correction", "known_error": "This sort of defect wasn't checked systematically, but donors' levels deeper than 0.1 eV were 0.4 eV from measured ones on average, and anion vacancies' 0.2 eV. Any check of this hybrid's levels against measurement, here or in the notes, used r²SCAN's step from the supercell's highest filled level to the valence-band top. None was repeated with the hybrid's own step, which is used here. That step is calculated in our DFT code, and is taken to be the same in VASP."}, "notes": ["Charges from +1 to −1 were calculated, in a supercell of 112 atoms whose images lie 10.6 Å apart. There, at one mean-value k-point, away from Γ, VASP relaxed six defect structures with PBEsol, and then, with r²SCAN, the best at each charge that the defect held. A relaxation stops, often at its first step in the second functional, once it is predicted to gain under 4 meV more in the first or 8 meV in the second, and that gain is counted. One that runs out of steps may have up to 50 meV left. The size correction (after Kumagai and Oba) uses a static permittivity of 16 to 20 by axis."], "caution": "The crystal's structure or ground state is in some doubt; see the notes after the results.", "structure": {"cell": {"a": 4.015, "c": 21.465}, "sites": [["Ca", "4e", 0, 0, 0.1586], ["Cu", "2c", "1/3", "2/3", 0.25], ["Zn", "4f", "1/3", "2/3", 0.5424], ["P", "2d", "1/3", "2/3", 0.75], ["P", "4f", "1/3", "2/3", 0.0749]], "relaxed_in": "r²SCAN", "starting_structure": "a measured one from the Crystallography Open Database"}, "values": {"host_band_gap_eV": 0.94, "stable_charges": [0, -1], "transition_levels": [{"charges": "0/-1", "above_valence_band_eV": 0.03, "below_conduction_band_eV": 0.91}]}, "ground_state": {"method": "r²SCAN", "program": "our DFT code", "energy_above_hull_meV_per_atom": 0, "magnetic_order": "none"}, "notes_on_the_results": {"notes": ["VASP then ran DD-RSH-CAM on three of the defect's structures and on the perfect cell, with the atoms held. Those are the states that were stable in r²SCAN or might become so, and the hybrid hasn't tested any other charge. The valence-band top is the perfect cell's highest level, moved by DD-RSH-CAM's own step from its k-point to the true top, and the gap of 0.9 eV is DD-RSH-CAM's by our DFT code. The step from the perfect cell's highest filled level to the valence-band top is 0.48 eV, by two DD-RSH-CAM runs in our DFT code on r²SCAN's structures: the perfect supercell at its one k-point, and the crystal's own cell on a k-mesh. Having only one k-point shifts that level, usually downwards through the exact exchange, and counting the step from it cancels that error. DD-RSH-CAM's share of exact exchange falls from 100% at short range to 10% at long range, which is the inverse of the crystal's electronic permittivity, and is half way between at 0.4 Å. In our tests DD-RSH-CAM gives Cu₂O its measured gap, but makes those of CuCl, CuBr and CuI 0.5 to 0.8 eV too wide.", "As the Fermi level rises through the gap, the defect's charge goes from 0 to −1. (0/−1) lies 0.03 eV above the valence-band top and 0.91 eV below the conduction-band bottom. No positive state was found to be stable in the gap.", "Counting from the valence-band top, the study from r²SCAN's energies, in HSE06's gap of 0.9 eV, has (0/−1) at 0.05 eV. That puts (0/−1) 0.83 eV below HSE06's conduction-band bottom.", "At a charge of −1, its 3 nearest P (at first 2.32 Å away) move about 0.05 Å outwards. At a charge of 0, with one unpaired electron, its 3 nearest P (at first 2.32 Å away) move about 0.05 Å outwards.", "The remaining notes are on the crystal's structure and ground state.", "In r²SCAN, a gap as narrow as this crystal's is often half the real one, or less."]}, "run_times": {"this_property": ["Our DFT code, r²SCAN DFPT permittivity and Born charges with their ground state (16 atoms, 162 k-points, further k-points of its own for the field's response): 88 s on 16 vCPUs (AMD EPYC).", "Our DFT code, RPA@r²SCAN dielectric matrix at one q-point with its ground state (16 atoms, 4 k-points, 1,250 empty bands, 150 eV screening cutoff): 32 s on 16 vCPUs (AMD EPYC).", "Our DFT code, DD-RSH-CAM single point (16 atoms, 98 k-points): 2.0 min on 16 vCPUs (AMD EPYC).", "Our DFT code, DD-RSH-CAM's screened stand-in single point with band energies (16 atoms, 98 k-points, bands at 1 k-point): 2.9 min on 16 vCPUs (AMD EPYC).", "Our DFT code, r²SCAN single point (16 atoms, 72 k-points): 12 s on 4 vCPUs (AMD EPYC).", "Our DFT code, HSE06 single point with band energies (16 atoms, 98 k-points, bands at 1 k-point): 2.2 min on 16 vCPUs (AMD EPYC).", "Our DFT code, r²SCAN single point with band energies (16 atoms, 98 k-points, bands at 4 k-points): 12 s on 4 vCPUs (AMD EPYC).", "Our DFT code, r²SCAN DFPT Γ-point phonons, permittivity and Born charges with their ground state (16 atoms, 162 k-points, further k-points of its own for the field's response): 1.8 min on 16 vCPUs (AMD EPYC).", "pydefect, finite-size charge corrections, 11 runs: 2 to 4 s each on 4 vCPUs, summing to 32 s.", "Our DFT code, DD-RSH-CAM single point of the perfect supercell for the step to the valence-band top (112 atoms, 1 k-point): 79 s on 16 vCPUs (Intel Xeon).", "Our DFT code, DD-RSH-CAM single point with band edges for the step to the valence-band top (16 atoms, 98 k-points): 36 s on 16 vCPUs (Intel Xeon).", "Its runs, timed or not, include those on the perfect crystal, and the semilocal search for the defect's structures."]}}